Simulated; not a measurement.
{"formula": "C2H5CuINS", "space_group": "P31c", "property": "effective masses", "method": {"name": "r²SCAN+rVV10 without spin–orbit coupling or phonons, as the bare bands' conductivity masses, averaged over each edge's carriers at 300 K", "program": "The DFT code and BoltzTraP2 26.3.1", "known_error": "In our tests against HSE06 with spin–orbit coupling, r²SCAN's mean masses were 8% off for the electrons of 12 semiconductors and 13% off for the holes of nine, which were mostly too light."}, "notes": ["A carrier's mass is the harmonic mean over directions.", "The distance to the next band is the least at one k-point, among the states within 0.1 eV of the edge.", "Spin–orbit coupling on its heavy atoms can change the masses markedly.", "The remaining notes are on the crystal's structure and ground state.", "r²SCAN binds monovalent Cu in halides too weakly against divalent Cu and the metal, by 0.3 to 0.5 eV for each Cu atom in our tests against measurement. So it makes the real CuCl, CuBr and CuI unstable, and halides with less Cu too stable.", "r²SCAN+rVV10 puts Cu's and Ag's filled d levels too high, so such a compound's gap is typically 0.6 to 1.1 eV too narrow, and can close."], "caution": "The crystal's structure or ground state is in some doubt; see the notes after the results.", "structure": {"cell": {"a": 11.667, "c": 7.95}, "sites": [["N", "6c", 0.0101, 0.2534, 0], ["H", "6c", 0.0737, 0.2379, 0.4873], ["H", "6c", 0.099, 0.2605, -0.0255], ["H", "6c", 0.1181, 0.5596, 0.9544], ["H", "6c", 0.1425, 0.5293, 0.1647], ["H", "6c", 0.2114, 0.4795, 0.9989], ["Cu", "6c", 0.1421, 0.6833, 0.546], ["C", "6c", 0.0025, 0.3598, 1.0303], ["C", "6c", 0.1271, 0.4896, 1.0368], ["S", "6c", 0.1467, 0.4953, 0.5647], ["I", "6c", -0.0133, 0.698, 0.7875]], "relaxed_in": "r²SCAN+rVV10", "starting_structure": "a measured one from the Crystallography Open Database"}, "values": {"electron_mass_mₑ": 1.1, "electron_masses_by_direction_mₑ": {"in the ab plane": 0.95, "along c": 1.6}, "electron_density_of_states_mass_mₑ": 1.1, "effective_density_of_conduction_states_at_300_K_per_cm3": 2.9e+19, "conduction_bottom_at": "Γ", "distance_to_the_next_conduction_band_eV": 0.53, "hole_mass_mₑ": 1.9, "hole_masses_by_direction_mₑ": {"in the ab plane": 17, "along c": 0.68}, "hole_density_of_states_mass_mₑ": 3.9, "effective_density_of_valence_states_at_300_K_per_cm3": 1.9e+20, "valence_top_at": "Γ", "distance_to_the_next_valence_band_eV": 0.0}, "ground_state": {"method": "r²SCAN+rVV10", "program": "dft", "energy_above_hull_meV_per_atom": 144, "magnetic_order": "none"}, "notes_on_the_results": {"notes": ["The remaining notes are on the crystal's structure and ground state.", "The crystal's relaxation moved far from the starting structure."]}, "run_times": {"this_property": ["r²SCAN+rVV10 single point with band energies, 5 runs (66 atoms, 12 k-points): from 22 s (bands at 16 k-points) to 3.1 min (bands at 320 k-points) on 16 vCPUs (AMD EPYC), summing to 8.4 min.", "BoltzTraP2, band interpolation and Boltzmann transport (66 atoms, 9 bands, 136 irreducible k-points): 3 s on 4 vCPUs (AMD EPYC).", "Together these used 2.2 vCPU-hours."]}}